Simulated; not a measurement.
{"formula": "In2Mo3O12", "space_group": "Pbcn", "property": "elastic stiffness", "method": {"name": "r²SCAN, from the stresses under small strains with the atoms relaxed, at 0 K", "program": "dft", "known_error": "In our tests of r²SCAN on semiconductors and insulators without moments, the bulk modulus was typically 6% from the measured one (167 crystals), and the shear modulus 4%, mostly too high (57)."}, "notes": ["The remaining notes are on the crystal's structure and ground state.", "In a wide-gap oxide of Ti, V, Nb, Ta, Mo or W, the gap in r²SCAN is typically 0 to 15% below the measured edge of absorption, by our tests."], "caution": "Some of these results are doubtful; see the notes after them.", "structure": {"cell": {"a": 13.344, "b": 9.674, "c": 9.767}, "sites": [["In", "8d", 0.1193, 0.2492, 0.0373], ["Mo", "4c", 0, 0.9751, 0.25], ["Mo", "8d", 0.1456, 0.3998, 0.3789], ["O", "8d", 0.028, 0.3271, 0.4162], ["O", "8d", 0.0564, 0.1285, 0.8763], ["O", "8d", 0.0926, 0.0811, 0.1754], ["O", "8d", 0.141, 0.4198, 0.9033], ["O", "8d", 0.1755, 0.3666, 0.206], ["O", "8d", 0.2363, 0.3264, 0.4879]], "relaxed_in": "r²SCAN", "starting_structure": "a calculated one from the Materials Cloud three-dimensional crystals database, as copied in the data set Massive Atomic Diversity"}, "values": {"bulk_modulus_GPa": null, "shear_modulus_GPa": null, "young_modulus_GPa": null, "poisson_ratio": null, "elastically_stable": null, "elastic_constants_GPa": null, "density_g_per_cm3": 3.74}, "ground_state": {"method": "r²SCAN", "program": "dft", "energy_above_hull_meV_per_atom": 0, "magnetic_order": "none"}, "notes_on_the_results": {"notes": ["A strain of about 1% moves atoms by up to 0.38 Å, too far for the stresses to be taken as linear in it, so there are no reliable elastic constants. The crystal is very soft along that motion, or unstable. Atoms of the site O3, counting that element's sites in the structure's order, move furthest, one of them roughly along [101], under the strain ε₃ = −1%, ε₆ = +1.5% (x along a and y in the plane of a and b).", "A linear fit to the stresses all the same gives, in GPa, C₁₁ = 44.9, C₁₂ = 6.4, C₁₃ = −0.1, C₂₂ = 85.9, C₂₃ = 25.0, C₃₃ = 63.3, C₄₄ = 29.1, C₅₅ = 17.4, C₆₆ = 9.6 (atoms relaxed under strains of about 1%, x along a and y in the plane of a and b). Hill's mean of those gives a bulk modulus of 26.5 GPa and a shear modulus of 20.1 GPa. These numbers may be far off, and don't count as results."]}, "run_times": {"this_property": ["r²SCAN relaxation in a fixed cell for the elastic constants, 6 runs (68 atoms, 3×3×3 k-mesh): from 76 s (5 steps) to 1.8 min (6 steps) on 16 vCPUs (AMD EPYC), summing to 9.2 min."]}}